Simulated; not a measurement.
{"formula": "Zr3Ru4Sn", "space_group": "R-3m", "property": "effective masses", "method": {"name": "r²SCAN without spin–orbit coupling or phonons, as the bare bands' conductivity masses, averaged over each edge's carriers at 300 K", "program": "The DFT code and BoltzTraP2 26.3.1", "known_error": "We have no test on the edges of a gap that may lie between d levels, whose masses depend strongly on the functional."}, "notes": ["A carrier's mass is the harmonic mean over directions.", "The distance to the next band is the least at one k-point, among the states within 0.1 eV of the edge.", "Spin–orbit coupling on its heavy atoms can change the masses markedly.", "Coordinates of k are in the reciprocal axes of the conventional cell.", "The remaining notes are on the crystal's structure and ground state.", "In an intermetallic compound, boride, carbide or silicide of a transition metal, the gap in r²SCAN can be too wide as well as too narrow."], "caution": "Some of these results are doubtful; see the notes after them.", "structure": {"cell": {"a": 4.578, "c": 22.55}, "sites": [["Zr", "3a", 0, 0, 0], ["Zr", "6c", 0, 0, 0.247], ["Ru", "6c", 0, 0, 0.1227], ["Ru", "6c", 0, 0, 0.3736], ["Sn", "3b", 0, 0, 0.5]], "relaxed_in": "r²SCAN", "starting_structure": "a calculated one from the Alexandria database"}, "values": {"electron_mass_mₑ": 0.39, "electron_masses_by_direction_mₑ": {"in the ab plane": 0.39, "along c": 0.4}, "electron_density_of_states_mass_mₑ": 0.9, "effective_density_of_conduction_states_at_300_K_per_cm3": 2.1e+19, "conduction_bottom_at": "zone-boundary point k = (0, 0.5, 1)", "distance_to_the_next_conduction_band_eV": 0.03, "hole_mass_mₑ": 0.21, "hole_masses_by_direction_mₑ": {"in the ab plane": 0.19, "along c": 0.27}, "hole_density_of_states_mass_mₑ": 0.64, "effective_density_of_valence_states_at_300_K_per_cm3": 1.3e+19, "valence_top_at": "zone-boundary point k = (0, 0.5, 1)", "distance_to_the_next_valence_band_eV": 0.02}, "ground_state": {"method": "r²SCAN", "program": "dft", "energy_above_hull_meV_per_atom": 1, "magnetic_order": "none"}, "notes_on_the_results": {"notes": ["The gap of these bands, 0.10 eV, is well under HSE06's with spin–orbit coupling, 0.47, but HSE06 can overstate the gaps of such compounds, so either may be the nearer."]}, "run_times": {"this_property": ["r²SCAN single point with band energies (8 atoms, 196 k-points, bands at 50 k-points): 11 s on 4 vCPUs (AMD EPYC).", "r²SCAN single point with band energies, 5 runs (8 atoms, 196 k-points): from 9 s (bands at 204 k-points) to 14 s (bands at 320 k-points) on 16 vCPUs (AMD EPYC), summing to 54 s.", "BoltzTraP2, band interpolation and Boltzmann transport (8 atoms, 4 bands, 747 irreducible k-points): 36 s on 4 vCPUs (AMD EPYC).", "Together these used 18 vCPU-minutes."]}}